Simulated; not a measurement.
{"formula": "Rb4H4Te2O10·10H2O", "space_group": "P-1", "property": "band gap under pressure", "method": {"name": "r²SCAN, from cells of slightly less and more volume with the shape and atoms relaxed, at 0 K", "program": "dft", "known_error": "In our tests of r²SCAN on nine mostly stiff crystals without moments, the gap's dE/d ln V was on average 1.0 eV from the measured one and its dE/dP 7 meV per GPa, though a soft crystal's error per GPa can be many times that."}, "notes": ["The slopes leave out spin–orbit coupling, which can change them.", "The remaining notes are on the crystal's structure and ground state.", "The gap in r²SCAN is typically 20 to 30% too narrow, by our tests."], "values": {"gap_slope_with_pressure_meV_per_GPa": 105, "gap_slope_with_log_volume_eV": -2.98, "least_direct_gap_slope_with_log_volume_eV": -3.14, "hydrostatic_bulk_modulus_GPa": 28.2}, "structure": {"cell": {"a": 7.071, "b": 8.3, "c": 9.348, "alpha": 101.89, "beta": 98.27, "gamma": 94.76}, "sites": [["Rb", "2i", 0.0564, 0.0434, 0.2056], ["Rb", "2i", 0.4406, 0.6328, 0.7095], ["H", "2i", 0.0047, 0.5579, 0.1834], ["H", "2i", 0.086, 0.8568, 0.5012], ["H", "2i", 0.0974, 0.4525, 0.3734], ["H", "2i", 0.1079, 0.3553, 0.696], ["H", "2i", 0.1781, 0.3326, 0.4739], ["H", "2i", 0.2089, 0.3654, 0.032], ["H", "2i", 0.2111, 0.6594, 0.0202], ["H", "2i", 0.2811, 0.2073, 0.9425], ["H", "2i", 0.3086, 0.642, 0.1752], ["H", "2i", 0.3329, 0.9345, 0.9133], ["H", "2i", 0.3612, 0.736, 0.41], ["H", "2i", 0.4103, 0.8862, 0.0624], ["Te", "2i", 0.368, 0.0718, 0.6105], ["O", "2i", 0.0797, 0.4648, 0.7473], ["O", "2i", 0.1486, 0.1772, 0.5803], ["O", "2i", 0.2091, 0.5877, 0.0903], ["O", "2i", 0.2142, 0.4113, 0.4147], ["O", "2i", 0.2176, 0.8497, 0.5513], ["O", "2i", 0.2157, 0.2474, 0.0266], ["O", "2i", 0.2983, 0.8649, 0.9816], ["O", "2i", 0.3812, 0.0749, 0.8107], ["O", "2i", 0.4048, 0.0526, 0.3997], ["O", "2i", 0.4578, 0.7175, 0.3448]], "relaxed_in": "r²SCAN", "starting_structure": "a calculated one from the Materials Project"}, "ground_state": {"method": "r²SCAN", "program": "dft", "energy_above_hull_meV_per_atom": 0, "band_gap_eV": 4.04, "band_gap_with_spin_orbit_eV": 4.04, "magnetic_order": "none"}, "notes_on_the_results": {"notes": ["With 2% less and more volume (steps of 0.02 in ln V), and the shape and atoms relaxed, the pressure changes by +0.60 and −0.53 GPa, which is a bulk modulus of 28.2 GPa. Each 1% of volume changes a by 0.29%, b by 0.46% and c by 0.22%, and the angles too.", "The r²SCAN gap changes by +61 meV when squeezed and by −58 meV when stretched, so dE/d ln V is −2.98 eV and dE/dP is 105.5 meV per GPa.", "The least direct gap changes by +64 meV when squeezed and by −62 meV when stretched, so its dE/d ln V is −3.14 eV and its dE/dP is 111.4 meV per GPa."]}, "run_times": {"this_property": ["r²SCAN relaxation in a fixed cell, 11 runs (50 atoms, 80 k-points): from 23 s (1 step) to 81 s (7 steps) on 16 vCPUs (AMD EPYC), summing to 11 min.", "r²SCAN single point with band energies, 3 runs (50 atoms): from 16 s (24 k-points, bands at 54 k-points) to 25 s (24 k-points, bands at 80 k-points) on 16 vCPUs (AMD EPYC), summing to 61 s.", "Together these used 3.1 vCPU-hours."]}}